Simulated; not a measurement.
{"what": "Modifying a surface, as before an etch: O replaced by 2 Br, on a rearranged form of bare anatase TiO₂(001)", "coverage": "2 exchanges in the cell, which is 1.6 per nm², or 2/9 for each (1×1) cell of the unreconstructed face", "series": "The coverage changes, through 1, 2, 4, 7 and 9 in the cell.", "method": "Plane-wave PAW DFT in our DFT code, with a smooth cutoff centred on 570 eV, a Γ-centred 2×2 mesh, a dipole correction, and Gaussian smearing of 0.02 eV, extrapolated to zero. Slabs and gases were relaxed in r²SCAN+rVV10. RPBE, rev-vdW-DF2 and HSE06 are single points on the r²SCAN+rVV10 structures and lattice, and of those only rev-vdW-DF2 has dispersion. The cell keeps the untreated lattice, so a modified layer can be strained. Energies have no zero-point, thermal or spin–orbit terms, and none is a barrier. Each slab's energy had a search for lower electronic states, spin-polarised ones included (a lighter one in HSE06). Each gas is the lowest of a few shapes, in each functional's own lowest spin, which needn't be the measured ground state.", "starting_surface": "Ti₃₆O₇₂, over 128.3 Å². The slab was cut from the bulk crystal, with 4 trilayers, of which the lowest 2 are held. Its back is bare and relaxed. This slab is the plain cut, which leaves out any reconstruction of the real clean face. An adsorbate can open its strained Ti–O–Ti bridges. All that, and any count in its name, describes the surface as it was first made. A further search with nothing added, on learned potentials and then in DFT, found a rearranged form, which is the start here. Its energy against the first, in eV a cell, is -0.79 in r²SCAN+rVV10, -2.06 in RPBE and -0.95 in rev-vdW-DF2. Back bonds broken: 8 Ti–O. New ones: 3 Ti–O. Atoms other than H, N, O, S and halogens that lie over 1.2 Å from the first places that they best match: 2 Ti (up to 2.6 Å). Its top, from which heights count, lies 1.7 Å above the first form's. A real surface needn't have this form.", "search": "Basin hopping with short anneals, on the learned potentials PET-MAD-XS and PET-MAD-S (1.6), which have no spin, tried 5,056 structures, with the added atoms on the surface, in its bonds and beneath it. From the lowest, 200 more were tried on another learned potential. The lowest from a search that began on the surface as it was first made was a start and a candidate too. The lowest structures at a neighbouring coverage (after a further search) and with other added elements were also tried here, first on a learned potential. The surface's own atoms could move, but none was added or lost beyond the exchange, which fixes only the net composition. A structure didn't count if a molecule had come off, if two like added atoms had bonded, if one lay among the held atoms, or if it stood over 6 Å above the starting top. DFT calculated 19 of them and relaxed 15, with PET-MAD-S choosing the optimiser's steps. The lowest in this cell needn't be the real surface's form, nor one that it can reach.", "known_errors": "This surface's values haven't been checked against measurements. On elemental metals, r²SCAN+rVV10 overbound 14 measured adatoms by a mean 12% of their bonds (0.41 eV), and RPBE erred by 5%. Against nine measured enthalpies of reactions among main-group gases, the bare electronic energies were off by a mean 2% (0.16 eV) in r²SCAN+rVV10, 8% in RPBE, 5% in rev-vdW-DF2 and 2% in HSE06. Against four of tungsten's fluorides, which also lack spin–orbit coupling, r²SCAN+rVV10 overbound by a mean 7% (0.9 eV). Removal energies haven't been checked against measurements, and aren't etch rates. They can jump by several eV between coverages, with how well the hole heals. Of about 1,600 whose remaining atoms another calculation also reached, a fifth were over 10% lower with the rest in its lowest known form. RPBE's removal energies can be far below the others'. In one test each on Si, TiN and HfO₂, relaxing the slabs in RPBE at its own volume raised them by 1, 5 and 19% (up to 0.65 eV), which closed under a fifth of that difference. A second search, twice as hard and from another seed, ended over 0.05 eV a cell above or below the first in 3 of 78 plain overlayers, and in 33 of 76 rebuilt layers. Those 33 differed by a median 3% of the mean reaction energy (0.04 eV), and four by over 10%. On the same structures and one k-point, VASP differed from our DFT code by a mean 0.7% in both 173 reaction energies (0.01 eV) and 100 removal energies (0.03 eV). Lower structures can still have been missed. A rebuilt layer's shift of levels depends on the structure that its search ended in, which all the methods share. In 76 such layers a second search moved it by a mean 22% (0.24 eV) in r²SCAN+rVV10, and by up to 2 eV, with a change of sign. It moved 78 plain overlayers' shifts by a mean 4%, and seven of those by 0.05 to 0.5 eV.", "lowest_structure_in_r²SCAN+rVV10": "Back bonds broken in the cell, besides those of the atoms that were exchanged: 2. Added atoms that lie beneath a neighbour: 0. Atoms other than H, N, O, S and halogens that lie over 1.2 Å from the starting places that they best match: 1 Ti (up to 2.4 Å). New bonds among the surface's own atoms: 4 Ti–O.", "reaction_energies_eV (negative is downhill)": [{"reaction": "O(surface) + 2 HBr(g) → 2 Br(surface) + H₂O(g)", "mean_from_the_starting_surface": {"r²SCAN+rVV10": -2.28, "RPBE": -1.14, "rev-vdW-DF2": -1.92, "HSE06": -1.84}, "methods_on_its_sign": "they agree", "mean_from_1_to_2_in_the_cell": {"r²SCAN+rVV10": -1.52, "RPBE": -1.23, "rev-vdW-DF2": -1.35, "HSE06": -1.44}}, {"reaction": "O(surface) + Br₂(g) → 2 Br(surface) + 1/2 O₂(g)", "mean_from_the_starting_surface": {"r²SCAN+rVV10": -0.84, "RPBE": 0.27, "rev-vdW-DF2": -0.38, "HSE06": -0.31}, "methods_on_its_sign": "they disagree, though the two with dispersion agree"}], "the_modified_layer": {"about": "All in r²SCAN+rVV10, as means over each group. For the surface's own atoms, two numbers are the values before and after the modification. Bonds are judged by distance. A back bond joins two of the starting surface's atoms, other than H and terminal groups, and counts as broken once it's 25% longer or another atom has gone into it. ICOHP (more negative for a stronger covalent bond, and not a bond energy) and the bond order ICOBI come from our DFT code's own, still provisional projection, and compare only between bonds of the same elements. Bader's charges are left out where their basins are in doubt. Löwdin's depend on the projection, and show only trends.", "added_atoms": [{"atoms": "3 Br, bonded to 1 Ti", "height_over_those_Å": 2.01, "Bader_charge_e": -0.53, "Löwdin_charge_e": -0.28, "Br–Ti": {"length_Å": 2.395, "range_Å": [2.36, 2.45], "ICOHP_eV": -4.09, "ICOBI": 0.94}}, {"atoms": "1 Br, bonded to 2 Ti", "height_over_those_Å": 1.52, "Bader_charge_e": -0.61, "Löwdin_charge_e": -0.34, "Br–Ti": {"length_Å": 2.662, "ICOHP_eV": -2.42, "ICOBI": 0.47}}], "lowest_and_highest_added_atom_over_the_starting_top_Å": [-0.76, 1.5], "mean_distance_to_the_nearest_like_added_atom_Å": {"Br": 4.08}, "the_surface's_atoms": [{"atoms": "5 Ti, bonded to 1 Br of the added atoms", "rise_Å": -0.1, "Bader_charge_e": [2.29, 2.23], "change_of_Löwdin_charge_e": -0.11, "back_bonds_an_atom": {"before": 4.6, "kept": 3.6, "broken": 0.2, "lost_in_the_exchange": 0.8, "new": {"O": 0.2}}, "kept_back_bonds": {"to": "O", "length_Å": [1.903, 1.87], "ICOHP_eV": [-4.87, -5.24], "ICOBI": [0.777, 0.83]}}], "broken_back_bonds_in_the_cell": 2}, "levels_eV": {"about": "The edges are the highest filled and lowest empty levels on the mesh, from the vacuum over the top face. The whole slab's are often states of its untreated back, so the upper half's take only levels with a third or more of their weight above about the starting slab's middle, and can jump by 1 eV or more as a level crosses that share. They are a thin slab's, which may be surface states, and aren't the bulk's ionisation energy or electron affinity.", "edges": {"r²SCAN+rVV10": {"before": {"whole_slab": [-7.1, -4.71], "upper_half": [-7.31, -4.43]}, "after": {"whole_slab": [-7.36, -5.69], "upper_half": [-7.36, -5.69]}}, "HSE06": {"before": {"whole_slab": [-7.83, -4.29], "upper_half": [-8.03, -4.0]}, "after": {"whole_slab": [-7.85, -5.3], "upper_half": [-7.85, -5.3]}}}, "rise_of_the_vacuum_level_over_the_held_atoms'_potential": {"r²SCAN+rVV10": 0.95, "RPBE": 0.94, "rev-vdW-DF2": 0.85, "HSE06": 0.98}}, "other_structures": {"others_that_r²SCAN+rVV10_relaxed_to_within_0.01_to_0.2_eV_a_cell": 3, "some_with_other_sites_or_bonds (which needn't be the next lowest)": [{"r²SCAN+rVV10_energy_above_this_one_eV_a_cell": 0.23, "added_atoms": "2 Br bonded to 1 Ti; 2 Br bonded to 2 Ti. Broken bonds of the surface's own: 0. New ones: 3."}]}, "structure": {"about": "Relaxed in r²SCAN+rVV10, in Cartesian Å, and without its 80 deepest atoms.", "cell": [[11.325, 0.0, 0.0], [0.0, 11.325, 0.0], [0.0, 0.0, 28.0]], "added": ["Br 10.08 10.44 13.35", "Br 6.79 9.82 12.08", "Br 11.27 7.09 11.34", "Br 3.77 3.77 11.09"], "others": ["Ti 9.35 11.16 11.21", "O 8.05 1.12 11.01", "O 10.87 0.73 10.71", "O 7.48 3.94 10.34", "O 0.08 3.77 10.32", "O 7.61 7.28 10.22", "O 3.77 7.58 10.10", "O 3.79 11.22 10.09", "O 9.06 9.94 9.90", "Ti 7.42 9.02 9.85", "Ti 7.58 2.26 9.71", "Ti 0.01 5.42 9.67", "Ti 11.31 2.07 9.62", "Ti 3.79 1.56 9.57", "Ti 3.76 5.93 9.56", "Ti 7.56 5.58 9.54", "Ti 3.68 9.41 9.46", "O 5.68 1.89 9.30", "O 1.90 1.86 9.27", "O 1.90 5.61 9.24", "O 5.67 9.38 9.24", "O 5.63 5.62 9.22", "O 9.46 5.54 9.22", "O 1.91 9.41 9.18", "O 9.44 2.29 9.13", "O 7.64 9.23 7.86"]}, "run_times": ["r²SCAN+rVV10 relaxation of the starting surface in our DFT code, with other functionals' single points, 2 runs (108 atoms): 575 to 1,186 s each on 16 vCPUs (AMD EPYC, AMD EPYC 9755).", "r²SCAN+rVV10 relaxations of a gas in our DFT code, with other functionals' single points, 4 runs (2 to 3 atoms): 143 to 800 s each on 8 vCPUs (AMD EPYC).", "relaxations with the treatment undone, on the learned potential PET-MAD-S (1.6): 156 s on 16 vCPUs (AMD EPYC 9755).", "HSE06 single points in our DFT code, from r²SCAN+rVV10's states, 2 runs (108 to 110 atoms): 47 to 48 s each on one H100.", "basin hopping on the learned potentials PET-MAD-XS and PET-MAD-S (1.6), 4 runs (110 atoms): 1,236 to 1,817 s each on 16 vCPUs (AMD EPYC).", "random changes to structures, with no calculation: 8 s on 4 vCPUs (Intel Xeon).", "relaxations with a learned potential, and not DFT, 3 runs (110 atoms): 3 to 19 s each on one shared H100.", "r²SCAN+rVV10 relaxations of a coverage's candidates in our DFT code, with other functionals' single points (110 atoms): 4,625 s on 16 vCPUs (Intel Xeon 6975P-C).", "a look for atoms to remove, on the learned potential PET-MAD-S (1.6): 1 s on 16 vCPUs (Intel Xeon 6975P-C)."]}